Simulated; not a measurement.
{"formula": "Lu2O3", "space_group": "Ia-3", "property": "the elastic constants, and the bulk, shear and Young's moduli", "method": {"name": "small strains, starting from the crystal as relaxed in optB86b-vdW", "program": "VASP 6.6.1", "run_in": "optB86b-vdW", "as_run": ["VASP strained the relaxed crystal, in optB86b-vdW."], "in_general": "The cell is strained slightly along each independent direction, its atoms are relaxed, and the elastic constants are read from the stresses, in the ground state's own method and magnetic order. The moduli are Hill's means for a dense polycrystal at 0 K. They say how a perfect crystal gives at first, and nothing of when it yields or breaks. Our DFT code, VASP or ABINIT gives the forces and stresses, and our own scripts fit the constants to them. Outside our DFT code they also relax the atoms, and they correct VASP's stress for its cutoff."}, "notes": ["VASP strained the relaxed crystal, in optB86b-vdW."], "structure": {"cell": {"a": 10.382}, "sites": [["Lu", "8a", 0, 0, 0], ["Lu", "24d", 0.2833, 0, 0.25], ["O", "48e", 0.0973, 0.1419, 0.6298]], "relaxed_in": "optB86b-vdW", "starting_structure": "a published one from the Crystallography Open Database, whose coordinates are uncertain"}, "values": {"bulk_modulus_in_GPa": 157, "shear_modulus_in_GPa": 70, "Young's_modulus_in_GPa": 183}, "notes_on_the_results": {"notes": ["Elastic constants in GPa (atoms relaxed under strains of about 1%): C₁₁ = 236, C₁₂ = 118, C₄₄ = 78.4.", "A polycrystal, by Hill's mean: bulk modulus 157 GPa, shear modulus 70.0 GPa, Young's modulus 183 GPa, Poisson's ratio 0.31."]}, "run_times": {"this_calculation": ["The learned potential PET-OMat, finite-difference Hessian to precondition DFT's relaxation, 3 runs (40 atoms): 10 to 11 s each on 4 vCPUs (Intel Xeon), summing to 31 s.", "VASP, optB86b-vdW relaxation in a fixed cell for the elastic constants, 3 runs (40 atoms, 32 k-points): from 26 min (2 steps) to 43 min (3 steps) on 32 vCPUs, summing to 1.8 h.", "Together these used 56 vCPU-hours."]}}